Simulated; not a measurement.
{"step": "Ru(acac)2(CO)* → Ru(acac)(CO)* + acac*", "abbreviations": {"acac": "acetylacetonate, C5H7O2"}, "face": "CsCl-type RuSi(110)", "about": "Part of a network of reactions for the thermal atomic layer deposition of RuSi on itself. The slab was cut from the crystal at rev-vdW-DF2's lattice (a = 2.931 Å), and is 6.3 Å thick, with its lowest 50% of atoms held and Ru and Si outermost. In rev-vdW-DF2 it had the lowest surface energy of 8 endings of 5 low-index faces that aren't polar, each in its smallest cell, at chemical potentials midway between those of the film's equilibria with its two neighbouring solids. In rev-vdW-DF2's tests of this slab with Cl, CO and an adatom, a finer k-mesh than the energies' moved an energy of adsorption by up to 0.03 eV (1.5%), a wider cell (where the site was the same) by 0.02 eV (1.1%), and more held layers by 0.04 eV (2.2%), where the percentages are of those energies' mean size. The film is taken to be this form of the crystal, though it may grow in another, or be amorphous.", "method": "Plane-wave PAW DFT in our DFT code. rev-vdW-DF2 made the structures and vibrations, from starts that learned potentials proposed, and r²SCAN+rVV10, optB88-vdW and RPBE are single points on those structures. optB88-vdW is close kin to rev-vdW-DF2, so their agreement shows little, and RPBE has no dispersion, so it binds large fragments too weakly. A star marks what is adsorbed. Each fragment is alone in its cell on a clean face, where a film that grows is crowded and rough. Energies are electronic, with no zero-point energy unless they say so. The slab is Ru56Si56, with its lowest 56 atoms held, in a cell of 1.70 nm² by 25 Å, with a dipole correction. Its k-mesh is 2×2 shifted for structures and 3×3 for energies, which are extrapolated from a Gaussian smearing of 0.2 eV. Each energy had a search for lower electronic states. rev-vdW-DF2's also tested for a magnet, and the other methods have spin only where it found one. Wavenumbers are with the slab held still, so by the reduced mass the stretch of a bond to one of its atoms is too low, by up to about half where that atom is much the lighter. Reactants and products are each at their lowest found, and apart, from runs that aren't among those timed here. Atoms count as bonded within 1.22 times the sum of their covalent radii plus 0.1 Å, and hollows of different stacking aren't told apart.", "search": "The learned potential PET-MAD began 32 scans, and refined the lowest, which it also tried at 24 other places. Another learned potential climbed from 32 copies of the lowest tops. DFT tried 4 of the lowest paths, and a lower one may exist. Moves between sites and conformers are taken to be faster than the step. One calculator jumped between all these structures, which is the likely cause of any warning on its trajectory's energy.", "known_errors": ["Against 15 barriers of small molecules on Ru, Rh, Ir and NiAl, derived from measurements (three are those of functionals that match molecular beams, one of them RPBE), the mean absolute error was 0.41 eV (46% of the mean size) in rev-vdW-DF2, 0.50 (55%) in r²SCAN+rVV10, 0.35 (39%) in optB88-vdW and 0.16 (18%) in RPBE. On average rev-vdW-DF2 put the 7 from the gas 0.56 eV (77%) too low, the 5 splittings on the surface 0.29 eV (31%) too low and the 3 recombinations 0.28 eV (22%) too high. In rev-vdW-DF2, 29 differences between them of over 0.2 eV (0.87 on average) were 58% off, and 86% had the right sign. So rev-vdW-DF2 missed our pass mark (0.2 eV and 25%, with differences under 50% off and 85% right in sign). RPBE met it. Trends between faces are barely tested. No measured case had a halogen, a precursor or a large ligand, or was on Mo or a silicide.", "In all 26 whole reactions that were checked against tabulated enthalpies (of metal halides, carbonyls and RuO₄), all four methods put the way from the gaseous precursor to the film too far uphill, by a mean 1.6 to 1.9 eV a molecule (47% to 57% of the mean size). Their spread doesn't show this error, and how it's shared among the steps is unknown.", "A random 162 steps were searched again on PET-MAD alone, about three times as hard and from another seed. In rev-vdW-DF2 its top was over 0.1 eV lower (about 14% of a typical barrier) in 24, and that much higher in 11. Only 10 of the lower ones were converged saddles that lead to the products, and those were at most 0.5 eV lower.", "As a test of the program alone, VASP made r²SCAN+rVV10 single points on the same structures for 1099 steps of smaller fragments without spin. Its barriers differed from our DFT code's by a mean 0.004 eV (0.6% of their mean size), and by at most 0.03."], "outcome": "The top is a saddle that was converged on DFT's forces, with a negative curvature along its mode. DFT relaxations from its two sides gave the structures before and after it. Those could stop at 0.05 eV/Å, so either may be a shelf and no true minimum.", "top_above_the_reactants_eV": {"rev-vdW-DF2": 0.38, "r²SCAN+rVV10": 0.51, "optB88-vdW": 0.32, "RPBE": 0.47, "range": "0.19 eV, 45% of their mean size (0.19 eV without RPBE)"}, "reaction_energy_eV": {"rev-vdW-DF2": -0.33, "r²SCAN+rVV10": -0.29, "optB88-vdW": -0.29, "RPBE": -0.09, "range": "0.24 eV, 96% of their mean size (0.04 eV without RPBE)", "signs": "agree"}, "rates": {"about": "By transition-state theory, at kT/h over the highest in free energy of the top and the two sides, with no tunnelling, diffusion or count of equivalent paths. Where two fragments meet, a constant is per site, and is to be multiplied by both coverages. The adsorbate's atoms vibrate harmonically on a rigid slab, with imaginary modes and those under 50 cm⁻¹ raised to that, which understates the entropy of what is loosely bound.", "°C": [200, 300, 400], "forward": {"rev-vdW-DF2_zero_point_change_to_the_top_eV": -0.06, "rev-vdW-DF2_prefactor_over_the_top_at_300_°C_per_s": "2.8e+12", "log10_rate_constant_per_s": {"rev-vdW-DF2": [9.0, 9.6, 10.1], "r²SCAN+rVV10": [7.6, 8.5, 9.1], "optB88-vdW": [9.6, 10.1, 10.5], "RPBE": [8.1, 8.8, 9.4], "range": [2.0, 1.6, 1.4], "range_without_RPBE": [2.0, 1.6, 1.4]}}, "backward": {"rev-vdW-DF2_zero_point_change_to_the_top_eV": 0.0, "rev-vdW-DF2_prefactor_over_the_top_at_300_°C_per_s": "7.3e+12", "log10_rate_constant_per_s": {"rev-vdW-DF2": [5.3, 6.6, 7.6], "r²SCAN+rVV10": [4.3, 5.8, 6.9], "optB88-vdW": [6.4, 7.5, 8.3], "RPBE": [6.9, 8.0, 8.7], "range": [2.6, 2.2, 1.8], "range_without_RPBE": [2.1, 1.7, 1.4]}}}, "in_rev-vdW-DF2": {"apart": {"Ru(acac)2(CO)*": "Ru to 2 Ru and 1 Si; C to 1 Ru (×2)", "Ru(acac)(CO)*": "Ru to 2 Ru and 2 Si; C to 1 Ru (×2)", "acac*": "O to 1 Ru; C to 1 Ru (×2); O to 1 Si"}, "along_the_path": {"before": {"eV_against_the_top_on_the_structures_mesh": -0.16, "parting_Ru1–O21_Å": 2.16, "bonded": "Ru to 1 Ru and 1 Si; O to 1 Ru; C to 1 Ru (×3); O to 1 Si"}, "top": {"eV_against_the_top_on_the_structures_mesh": 0.0, "parting_Ru1–O21_Å": 2.54, "bonded": "Ru to 1 Ru and 2 Si; O to 1 Ru; C to 1 Ru (×3); O to 1 Si"}, "after": {"eV_against_the_top_on_the_structures_mesh": -0.63, "parting_Ru1–O21_Å": 3.64, "bonded": "Ru to 2 Ru and 2 Si; O to 1 Ru; C to 1 Ru (×3); O to 1 Si"}}, "at_the_top": {"bonds_to_the_slab_Å": {"Ru1–Si(s)": [2.35, 2.83], "Ru1–Ru(s)": [2.82], "O21–Ru(s)": [2.25], "C22–Ru(s)": [2.25], "C24–Ru(s)": [2.29], "O29–Si(s)": [1.73], "C30–Ru(s)": [2.05]}, "own_bonds_Å": {"C2–C6": 1.5, "Ru1–O7": 2.03, "C6–O7": 1.29, "C6–C8": 1.4, "C8–C10": 1.4, "C10–C11": 1.5, "Ru1–O15": 2.03, "C10–O15": 1.29, "C16–C20": 1.5, "C20–O21": 1.26, "C20–C22": 1.47, "C22–C24": 1.45, "C24–C25": 1.51, "C24–O29": 1.39, "Ru1–C30": 2.0, "C30–O31": 1.19}, "bader_charge_e": -1.44, "bader_charges_e": {"Ru1": 0.51, "C2": 0.02, "C6": 0.72, "O7": -1.1, "C8": -0.04, "C10": 0.71, "C11": 0.01, "O15": -1.07, "C16": 0.01, "C20": 0.84, "O21": -1.12, "C22": -0.14, "C24": 0.43, "C25": 0.03, "O29": -1.3, "C30": 0.73, "O31": -1.1}, "work_function_eV": {"clean": 5.13, "with_it": 4.19}, "d_band_centre_of_the_bonded_atoms_when_clean_eV": -1.32, "largest_move_of_a_slab_atom_Å": 0.51, "wavenumbers_cm-1": "71i 36 49 65 69 74 88 96 101 116 125 135 143 152 165 175 185 193 204 220 225 248 256 257 272 281 344 379 384 411 438 439 453 481 506 518 579 599 622 633 643 667 775 785 877 922 927 935 957 986 992 995 1007 1008 1010 1013 1114 1175 1183 1224 1260 1329 1337 1341 1344 1348 1357 1392 1401 1405 1413 1415 1419 1428 1433 1501 1510 1516 1777 2872 2912 2936 2938 2987 2994 2997 3001 3023 3027 3051 3052 3064 3105", "structure_Å": "Ru1 0.00 0.00 2.00; C2 1.17 -3.67 3.91; H3 2.12 -4.06 4.27; H4 0.84 -4.27 3.04; H5 0.40 -3.79 4.69; C6 1.26 -2.23 3.50; O7 0.16 -1.73 3.05; C8 2.47 -1.53 3.63; H9 3.31 -2.06 4.07; C10 2.65 -0.18 3.34; C11 3.94 0.51 3.68; H12 3.74 1.52 4.06; H13 4.52 0.64 2.74; H14 4.54 -0.06 4.39; O15 1.81 0.58 2.72; C16 -2.75 -1.73 3.98; H17 -1.94 -1.10 4.38; H18 -2.36 -2.75 3.84; H19 -3.59 -1.79 4.69; C20 -3.21 -1.22 2.66; O21 -2.51 -0.38 2.03; C22 -4.52 -1.71 2.19; H23 -4.77 -2.67 2.65; C24 -5.64 -0.79 2.16; C25 -6.86 -1.15 2.97; H26 -7.10 -2.22 2.91; H27 -6.67 -0.87 4.02; H28 -7.74 -0.57 2.63; O29 -5.39 0.58 2.17; C30 -0.60 1.91 2.04; O31 -0.85 2.60 2.97; Si(s) -0.50 -0.84 -0.13; Si(s) 1.80 0.89 0.01; Ru(s) -0.57 1.89 -0.01; Ru(s) -2.94 0.15 -0.11; Ru(s) -5.24 -1.62 0.06; Si(s) -5.31 1.01 0.50"}}, "notes": ["Whatever has over nine atoms other than H is in a wider cell than the rest. Each energy is taken against its own cell's clean slab."], "run_times": ["a search for a fragment's poses with the learned potential PET-MAD (143 atoms): 1,592 s on 16 vCPUs (AMD EPYC).", "a search for a step's saddles with the learned potential PET-MAD (143 atoms): 1,530 s on 16 vCPUs (AMD EPYC).", "rev-vdW-DF2 search for a saddle and its ends in our DFT code, with the learned potential PET-MAD choosing the steps, 2 runs (143 atoms): 1,554 to 1,768 s each on 16 vCPUs (AMD EPYC).", "rev-vdW-DF2 relaxation of a slab in our DFT code (112 atoms): 51 s on 16 vCPUs (AMD EPYC).", "rev-vdW-DF2 single point on a slab in our DFT code, with a search for lower electronic states, 3 runs (112 to 143 atoms): 32 to 860 s each on 16 vCPUs (AMD EPYC, Intel Xeon).", "r²SCAN+rVV10 single point on a slab in our DFT code, with a search for lower electronic states, 2 runs (112 to 143 atoms): 232 to 314 s each on 16 vCPUs (AMD EPYC).", "optB88-vdW single point on a slab in our DFT code, with a search for lower electronic states, 2 runs (112 to 143 atoms): 64 to 91 s each on 16 vCPUs (AMD EPYC).", "RPBE single point on a slab in our DFT code, with a search for lower electronic states, 2 runs (112 to 143 atoms): 51 to 67 s each on 16 vCPUs (AMD EPYC).", "searches for saddles and their ends with a learned potential, and not DFT (143 atoms): 14 s on one shared H100.", "rev-vdW-DF2 force constants of an adsorbate by finite differences in our DFT code, 6 runs (143 atoms): 816 to 2,838 s each on 16 vCPUs (AMD EPYC, Intel Xeon)."]}